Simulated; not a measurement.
{"formula": "Mg6PdAu", "space_group": "I4/mmm", "property": "plasma frequency and Fermi velocity", "method": {"name": "r²SCAN", "program": "The DFT code and BoltzTraP2 26.3.1", "known_error": "In our tests on 28 metals, its plasma frequencies missed the measured ones by 13% in the median and were mostly too high, most of all in the magnets Fe and FeSn, at 1.7 and 2.6 times the measured."}, "notes": ["BoltzTraP2 interpolated the bands from 840 irreducible k-points. The sums over the Fermi surface are at 300 K, without spin–orbit coupling. The plasma frequency is Drude's, unscreened. All electrons are taken to have one mean free path λ, which isn't calculated. Correlations that make electrons heavier are left out."], "values": {"plasma_frequency_eV": 6.71, "rms_fermi_velocity_1e5_m_per_s": 10.8, "resistivity_times_mean_free_path_1e-16_ohm_m2": 12.2, "lowest_plasma_frequency_eV": 5.99, "highest_plasma_frequency_eV": 7.04, "resistivity_times_mean_free_path_along_best_axis_1e-16_ohm_m2": 11.4, "resistivity_times_mean_free_path_along_worst_axis_1e-16_ohm_m2": 14.3}, "structure": {"cell": {"a": 4.707, "c": 13.873}, "sites": [["Mg", "4e", 0, 0, 0.2474], ["Mg", "8g", 0, 0.5, 0.1067], ["Pd", "2a", 0, 0, 0], ["Au", "2b", 0, 0, 0.5]], "relaxed_in": "r²SCAN", "starting_structure": "a calculated one from the Alexandria database"}, "ground_state": {"method": "r²SCAN", "program": "dft", "energy_above_hull_meV_per_atom": 70, "magnetic_order": "none"}, "notes_on_the_results": {"notes": ["The plasma frequency is 7.04 eV in the ab plane and 5.99 along c, with a root mean square of 6.71. On their own k-mesh, these sums have 0.29 states per eV and atom at the Fermi level.", "The resistivity times λ is 11.4 × 10⁻¹⁶ Ω m² in the ab plane and 14.3 along c, with a harmonic mean of 12.2."]}, "run_times": {"this_property": ["r²SCAN single point with band energies, 2 runs (8 atoms, 288 k-points): 14 s (bands at 60 k-points) and 17 s (bands at 153 k-points) on 4 vCPUs (AMD EPYC).", "r²SCAN single point with band energies, 5 runs (8 atoms, 288 k-points): from 7 s (bands at 320 k-points) to 18 s (bands at 840 k-points) on 16 vCPUs (AMD EPYC), summing to 50 s.", "BoltzTraP2, band interpolation and Boltzmann transport, 4 runs (8 atoms, 5 bands): from 10 s (153 irreducible k-points) to 15 s (840 irreducible k-points) on 4 vCPUs (AMD EPYC), summing to 50 s.", "Together these used 19 vCPU-minutes."]}}